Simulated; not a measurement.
{"formula": "TlBi2GaO6", "space_group": "R3", "property": "orbital make-up of the electronic states", "method": {"name": "r²SCAN, with Löwdin's projections of the states", "program": "our DFT code", "known_error": "In our tests on 61 crystals, our DFT code and VASP agreed within 0.05 eV on a centre and 1 point on a share nine times in ten, but another choice of orbitals often changes a share by 10 to 60% of itself, and typically moves a centre by 0.1 eV, or by 0.3 for an early metal's d and 0.7 for a metal's p."}, "notes": ["Our DFT code projects the states on free atoms' orbitals, made orthogonal by Löwdin's method, and our own script averages over energy, so counts and shares are approximate.", "A shell's centre is the mean energy of the middle 80% of its filled states, over all its element's atoms, and its marks are the means around their 10% and 90% points. Its count includes its share of the bonds, so a formally empty shell has one too.", "What a shell has below the lowest energy that is counted, as in the 2s bands of N, O and F, is left out, so its count can be short.", "Energies are from the valence-band top, and states are counted down to −12 eV, or −17 for Tl 6s, Bi 6s and Ga 4s. A shell may have gaps between its marks, so its centre is a mean and needn't be a level. Weight in a distant band can pull a mark far out, and the centre too.", "The shares of the highest filled and the lowest empty state are means over any states that are degenerate with them. Those within 0.3 eV can differ, since a flatter band nearby can outweigh that state.", "The rest of the states lies in shells that aren't named, such as most elements' outer s, or in no orbital, as between the atoms.", "These states are calculated without spin–orbit coupling, which would split Bi 6p and Tl 6p.", "The remaining notes are on the crystal's structure and ground state.", "The gap in r²SCAN is typically 20 to 30% too narrow, by our tests."], "values": {"filled_shells": {"Tl 6s": {"electrons_per_atom": 0.8, "centre_eV": -5.8, "lower_mark_eV": -6.9, "upper_mark_eV": -3.0}, "Tl 6p": {"electrons_per_atom": 0.8, "centre_eV": -3.57, "lower_mark_eV": -7.4, "upper_mark_eV": -1.5}, "Bi 6s": {"electrons_per_atom": 1.7, "centre_eV": -8.13, "lower_mark_eV": -10.0, "upper_mark_eV": -0.6}, "Bi 6p": {"electrons_per_atom": 1.3, "centre_eV": -3.36, "lower_mark_eV": -4.9, "upper_mark_eV": -1.5}, "Ga 4s": {"electrons_per_atom": 0.5, "centre_eV": -5.58, "lower_mark_eV": -7.9, "upper_mark_eV": -3.7}, "Ga 4p": {"electrons_per_atom": 0.8, "centre_eV": -3.67, "lower_mark_eV": -6.7, "upper_mark_eV": -1.8}, "O 2p": {"electrons_per_atom": 5.0, "centre_eV": -2.43, "lower_mark_eV": -5.7, "upper_mark_eV": -0.6}}, "shares_within_0.3_eV_of_the_valence_band_top_percent": {"O 2p": 81, "Bi 6s": 13, "Bi 6p": 3, "Tl 6p": 1, "the rest": 2}, "shares_within_0.3_eV_of_the_conduction_band_bottom_percent": {"Tl 6s": 37, "O 2p": 36, "Ga 4s": 6, "Bi 6p": 5, "Bi 6s": 4, "Ga 4p": 3, "Tl 6p": 1, "the rest": 10}, "shares_of_the_highest_filled_state_percent": {"O 2p": 81, "Bi 6s": 14, "Bi 6p": 2, "the rest": 2}, "shares_of_the_lowest_empty_state_percent": {"O 2p": 41, "Tl 6s": 37, "Ga 4s": 8, "Bi 6s": 5, "Ga 4p": 2, "the rest": 7}}, "structure": {"cell": {"a": 5.792, "c": 14.342}, "sites": [["Tl", "3a", 0, 0, 0], ["Bi", "3a", 0, 0, 0.2241], ["Bi", "3a", 0, 0, 0.7279], ["Ga", "3a", 0, 0, 0.5099], ["O", "9b", 0.0069, 0.4229, 0.7848], ["O", "9b", 0.0451, 0.7661, 0.6116]], "relaxed_in": "r²SCAN", "starting_structure": "a calculated one from the Alexandria database"}, "ground_state": {"method": "r²SCAN", "program": "our DFT code", "energy_above_hull_meV_per_atom": 70, "magnetic_order": "none"}, "run_times": {"this_property": ["Our DFT code, r²SCAN single point with density of states (10 atoms, 6×6×6 k-mesh, 12×12×12 k-mesh for the density of states): 35 s on 16 vCPUs (Intel Xeon)."]}}